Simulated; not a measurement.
{"formula": "BaTiO3", "space_group": "C2/m", "property": "electric field gradients and quadrupole couplings", "method": {"name": "r²SCAN", "program": "dft", "known_error": "In our tests on 74 crystals, 83 quadrupole couplings of various elements lay typically 10% from the measured ones, and within 25% four times in five, though small ones can be far off."}, "notes": ["The gradients are for atoms at rest. Vzz is the tensor's principal value of largest size. A coupling is the size of eQVzz/h, for the isotope's tabulated quadrupole moment Q (Stone, IAEA, INDC(NDS)-0833, 2021). A site's number counts its element's sites in the structure's order.", "The remaining notes are on the crystal's structure and ground state.", "The crystal lies 118 meV per atom above another structure of this formula, a measured one (COD 9016624) in space group R3m.", "In a wide-gap oxide of Ti, V, Nb, Ta, Mo or W, the gap in r²SCAN is typically 0 to 15% below the measured edge of absorption, by our tests."], "values": {"sites": {"Ba": {"Vzz_1e21_V_per_m2": 10.1, "asymmetry": 0.21, "isotope": "137Ba", "quadrupole_coupling_size_MHz": 57.5, "highest_NQR_line_MHz": 29.0}, "Ti": {"Vzz_1e21_V_per_m2": -5.6, "asymmetry": 0.07, "Vzz_axis": "towards a neighbouring O", "isotope": "49Ti", "quadrupole_coupling_size_MHz": 33.5, "highest_NQR_line_MHz": 7.17}, "O1": {"Vzz_1e21_V_per_m2": 1.43, "asymmetry": 0.33, "isotope": "17O", "quadrupole_coupling_size_MHz": 0.885, "highest_NQR_line_MHz": 0.26}, "O2": {"Vzz_1e21_V_per_m2": -1.16, "asymmetry": 0.24, "isotope": "17O", "quadrupole_coupling_size_MHz": 0.718, "highest_NQR_line_MHz": 0.213}, "O3": {"Vzz_1e21_V_per_m2": -1.21, "asymmetry": 0.49, "isotope": "17O", "quadrupole_coupling_size_MHz": 0.748, "highest_NQR_line_MHz": 0.215}}}, "measured": ["Measured on BaTiO3 (P4mm): quadrupole coupling 2.8 MHz (for Ba, for ¹³⁷Ba, at room temperature)."], "structure": {"cell": {"a": 14.246, "b": 3.836, "c": 6.575, "beta": 113.73}, "sites": [["Ba", "4i", 0.105, 0, 0.2774], ["Ti", "4i", 0.3335, 0, 0.1622], ["O", "4i", 0.1906, 0, 0.9263], ["O", "4i", 0.3232, 0, 0.4232], ["O", "4i", 0.4593, 0, 0.1662]], "relaxed_in": "r²SCAN", "starting_structure": "a calculated one from the Alexandria database"}, "ground_state": {"method": "r²SCAN", "program": "dft", "energy_above_hull_meV_per_atom": 118, "magnetic_order": "none"}, "run_times": {"this_property": ["r²SCAN single point with electric field gradients (10 atoms, 240 k-points): 22 s on 4 vCPUs (Intel Xeon)."]}}